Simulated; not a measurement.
{"formula": "Mg3Zn2Sn", "space_group": "P4/mmm", "property": "plasma frequency and Fermi velocity", "method": {"name": "r²SCAN", "program": "The DFT code and BoltzTraP2 26.3.1", "known_error": "In our tests on 28 metals, its plasma frequencies missed the measured ones by 13% in the median and were mostly too high, most of all in the magnets Fe and FeSn, at 1.7 and 2.6 times the measured."}, "notes": ["BoltzTraP2 interpolated the bands from 1080 irreducible k-points. The sums over the Fermi surface are at 300 K, without spin–orbit coupling. The plasma frequency is Drude's, unscreened. All electrons are taken to have one mean free path λ, which isn't calculated. Correlations that make electrons heavier are left out."], "structure": {"cell": {"a": 3.299, "c": 10.71}, "sites": [["Mg", "1a", 0, 0, 0], ["Mg", "2g", 0, 0, 0.2982], ["Zn", "2h", 0.5, 0.5, 0.1451], ["Sn", "1d", 0.5, 0.5, 0.5]], "relaxed_in": "r²SCAN", "starting_structure": "a calculated one from the Alexandria database"}, "values": {"plasma_frequency_eV": 8.47, "rms_fermi_velocity_1e5_m_per_s": 12.6, "resistivity_times_mean_free_path_1e-16_ohm_m2": 9.23, "lowest_plasma_frequency_eV": 7.74, "highest_plasma_frequency_eV": 8.81, "resistivity_times_mean_free_path_along_best_axis_1e-16_ohm_m2": 8.79, "resistivity_times_mean_free_path_along_worst_axis_1e-16_ohm_m2": 10.3}, "ground_state": {"method": "r²SCAN", "program": "dft", "energy_above_hull_meV_per_atom": 153, "magnetic_order": "none"}, "notes_on_the_results": {"notes": ["The plasma frequency is 8.81 eV in the ab plane and 7.74 along c, with a root mean square of 8.47. On their own k-mesh, these sums have 0.33 states per eV and atom at the Fermi level.", "The resistivity times λ is 8.79 × 10⁻¹⁶ Ω m² in the ab plane and 10.3 along c, with a harmonic mean of 9.23."]}, "run_times": {"this_property": ["r²SCAN single point with band energies, 2 runs (6 atoms, 392 k-points): 6 s (bands at 72 k-points) and 8 s (bands at 180 k-points) on 4 vCPUs (AMD EPYC).", "r²SCAN single point with band energies, 5 runs (6 atoms, 392 k-points): from 7 s (bands at 424 k-points) to 12 s (bands at 320 k-points) on 16 vCPUs, summing to 47 s.", "BoltzTraP2, band interpolation and Boltzmann transport, 4 runs (6 atoms, 6 bands): from 10 s (424 irreducible k-points) to 14 s (1,080 irreducible k-points) on 4 vCPUs (Intel Xeon), summing to 50 s.", "Together these used 17 vCPU-minutes."]}}